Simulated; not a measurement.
{"what": "the Ge 2p and O 1s XPS lines at a defect", "defect": "a dangling bond on Ge, backed by three Ge", "place": "1.4 Å into the Ge from interface 2, Ge(001) under GeO₂", "stack": "GeO₂ on Ge(001)", "series": ["XPS lines: the dangling bonds of one stack, in a stack of GeO₂ on Ge(001)"], "model": "The clean cell has 193 atoms and is 11.4 × 11.4 Å in the plane. It repeats 18 Å of Ge and 11 Å of amorphous GeO₂, with no vacuum. In the plane the Ge has r²SCAN's lattice constant (a = 5.677 Å). The film is one small, fully bonded network of about 3.6 g/cm³, which stands in for the glass. The channel's atoms with one, two and three bonds to O number 4, 4 and 0 at interface 1, and 1, 4 and 3 at interface 2. The cell is one of 48 networks that were annealed by switching bonds under a model of springs, with six H atoms on chosen sorts of site. The learned potential PET-MAD relaxed the lowest, and r²SCAN chose among eight for a low energy, a clean gap, a small field in the channel and a usual density. The cell was aged until 47 anneals and pushes with PET-MAD proposed nothing that r²SCAN put 0.01 eV lower. r²SCAN then relaxed its atoms and its period. A real interface has many local structures, and this is only one.", "method": "XPS binding energies by ΔSCF in VASP 6.6.1, with plane waves to 420 eV and PAW potentials, in the screened hybrid HSE06, the meta-GGA r²SCAN and the GGA PBEsol, each self-consistent. A binding energy is the total energy with one core electron taken from one atom, less the ground state's, with the atoms held. The valence electrons relax about the hole. The hole is spherical and has no spin, and the other core electrons are frozen, so there are no multiplets, spin–orbit splittings, satellites or widths. The structures were relaxed beforehand in our DFT code's HSE06. The runs have the one k-point (¼, ¼, ¼). The electron leaves the cell, and the hole's periodic images are removed by this study's own solution of Komsa and Pasquarello's model, with the layers' calculated optical permittivities. That leaves a lone hole at its nearest interface, with the thick layer on each side going on for ever, and with any layer of under 8.5 Å between them as it is. No layer has free carriers. The defect has the lowest form that a search found near its site, from starts that were built by rule or proposed by learned potentials. It's named as it was built, and its bonds show what it became. Only a few of the added and near atoms have a hole. Most near ones were picked for a bond to an added atom or for the largest change of their potential in our DFT code, so they aren't typical. Each charge has the spin that a search for lower electronic states found in our DFT code, and keeps it with the hole. Of the charges that stayed at the defect, those given are up to three that HSE06 has lowest as the Fermi level crosses the gap of Ge, with the one at its top, and the neutral one of a bare O vacancy. None under −4 was tried, and those over +4 only for some impurities and added protons. The defect's own images are removed by that model too, with static permittivities, and its cell is lined up with the clean stack at the far atoms. The PAW files are Ge_d_GW, H and O. VASP's warning from BRMIX comes once, as a charged cell's run starts from neutral atoms' densities, and is harmless there. Where mixing didn't settle, a run went on by direct minimisation, and any error from FEXCP is that first try's.", "known_errors": "Against measurements, this study's HSE06 values (r²SCAN's at metals) were off on average by 0.32 eV (28.4%) in 55 shifts of atoms at interfaces or defects (with the right sign in 50 of the 51 of 0.3 eV or more), 0.33 eV (12.1%) in 16 shifts between layers (with the right sign in 16 of the 16 of 0.3 eV or more) and 0.42 eV (42% of a typical shift of 1 eV) in 38 lines counted from another element's or from a metal's Fermi level. Our marks are 25% with nine right signs in ten for each of the first two groups, and 0.5 eV for the third. By those, the first misses. Without GeO₂'s values, whose miss led us to change Ge's PAW file, the first group was 0.29 eV (26.6%) off, and the first misses. 49 more measured values have no calculated one. A measured peak's assignment to a bonding is itself often inferred, and some were measured on another shell, as Ga's and Ge's 3d. Of the shifts in the first two groups, Ge's 5 were 0.70 eV (39%) off, too small; O's 12 were 0.50 eV (32.1%) off. As a test of the frozen core, HSE06's shifts between gas molecules were set against all-electron ΔSCF in PySCF: Ge 2p was, on average over 4 shifts, 0.04 eV (1%) too large; O 1s was, on average over 15 shifts, 0.02 eV (1%) off. In r²SCAN, a cell of twice the area moved six shifts in three clean stacks by up to 0.04 eV (4% of a shift of 1 eV), and a 4 × 4 mesh of k-points by up to 0.01. A shift between two layers includes this model's interface dipole. Its error can only be judged from the band offsets, which have the functional's own error too. In our DFT code's HSE06 its barrier for holes from Ge into amorphous GeO₂, as a mean over its interfaces, is 0.64 eV (16%) under the median of 3 laboratories' measurements, which span 0.9 eV. Over this study's defects the size checks average 0.02, 0.03 and 0.07 eV at charges 0, ±1 and ±2 (about 9, 3 and 6% of the initial-state changes), though far-reaching forms have none. At ±3 and ±4, where few have one, the correction for the defect's images averages 0.4 eV (25%). No higher charge has one, so those are the least sure. ", "notes": ["An unpaired electron splits the lines of the atoms that it lies on, and the values are of the mean.", "A hole and its periodic images can pull an empty level under the filled ones, and the lowest state then has electrons in that level, which sudden photoemission need not put there. Where that happened or was likely, or the run didn't settle, the value is instead that of the state which direct minimisation reaches from the ground state's orbitals, with no empty bands, of which VASP warns. That is so in HSE06 and r²SCAN for Ge125 in the clean stack, and in PBEsol for Ge124 in the clean stack and O166 in the clean stack.", "No value is given where the hole pulls an empty level under the filled ones, and draws electrons into it, which sudden photoemission need not do. That is so in PBEsol for Ge125 in the clean stack and O179 in charge 0, and in r²SCAN and PBEsol for Ge4 in charge 0.", "No value is given where it wasn't run, as r²SCAN's hole had drawn electrons into an empty level. That is so in HSE06 for Ge4 in charge 0."], "conventions": "A shift is positive where the binding energy is higher, and counts from a layer's mean line in the clean stack: Ge 2p from that of the Ge and O 1s from that of the amorphous GeO₂. A mean line is that of the layer's regular inner atoms, with their mean initial state and the mean screening of up to three of them. A shift's initial-state part is that of the core's Kohn–Sham level in the ground state, and its final-state part is the rest, which comes from how the hole is screened. Each binding energy is calculated as a difference from the same line in a gas, and put on an absolute scale by the measured O 1s at 539.9 eV in H₂O (as given in Huang, J. Chem. Theory Comput., 20, 7990, 2024). A shift uses no measured value. The valence edge of Ge is its bulk's, at the layer's middle in the clean stack, in each functional's own bands, and a crystal's includes spin–orbit coupling. Its distance from this cell's last filled level is our DFT code's, with r²SCAN's for PBEsol. A measurement from the Fermi level is higher by that level's height over the edge. An IAO charge is an atom's charge in our DFT code's intrinsic atomic orbitals, in HSE06, without the hole. Atoms keep their numbers in the clean stack. A depth counts from the plane that divides two layers, which an interface's own atoms can lie on either side of. Both interfaces are Ge(001) under GeO₂. Added atoms follow the last. A change is an atom's binding energy with the defect, less its own in the clean stack. Places in Å count from the defect's centre, with z across the layers. A size check is what a cell of twice the area, relaxed again, would add to a line's initial-state part, going by the potential at that atom in our DFT code's HSE06. The values don't include it.", "mean_lines_of_the_clean_stack": [{"line": "Ge 2p", "layer": "Ge", "inner_atoms": 65, "of_which_a_hole_counts_in_the_mean": 1, "shift_eV": "the zero", "Ge 2p binding energy from the valence edge of Ge, less that of gaseous GeH₄ from the vacuum, eV": {"HSE06": -7.53, "r²SCAN": -7.45, "PBEsol": -7.22}, "standard_deviation_of_their_initial_state_shifts_in_PBEsol_eV": 0.04, "slope_of_the_layer's_initial_state_shifts_along_z_in_PBEsol_eV_per_nm": -0.03, "part of the line that is screening by the other layers, in the continuum model, eV": 0.02}, {"line": "Ge 2p", "layer": "amorphous GeO₂", "inner_atoms": 11, "of_which_a_hole_counts_in_the_mean": 3, "shift_eV": {"HSE06": 2.38, "r²SCAN": 2.33, "PBEsol": 2.14}, "Ge 2p binding energy from the valence edge of Ge, less that of gaseous GeH₄ from the vacuum, eV": {"HSE06": -5.15, "r²SCAN": -5.12, "PBEsol": -5.09}, "standard_deviation_of_their_initial_state_shifts_in_PBEsol_eV": 0.16, "slope_of_the_layer's_initial_state_shifts_along_z_in_PBEsol_eV_per_nm": -0.06, "part of the line that is screening by the other layers, in the continuum model, eV": -0.22}, {"line": "O 1s", "layer": "amorphous GeO₂", "inner_atoms": 24, "of_which_a_hole_counts_in_the_mean": 3, "shift_eV": "the zero", "O 1s binding energy from the valence edge of Ge, eV": {"HSE06": 531.34, "r²SCAN": 531.52, "PBEsol": 531.73}, "standard_deviation_of_their_initial_state_shifts_in_PBEsol_eV": 0.15, "slope_of_the_layer's_initial_state_shifts_along_z_in_PBEsol_eV_per_nm": -0.06, "part of the line that is screening by the other layers, in the continuum model, eV": -0.24}], "the_same_atoms_in_the_clean_stack": [{"atom": "Ge4", "place": "1.5 Å into the Ge from interface 2", "bonds_angstrom": {"H102": 1.513, "Ge15": 2.459, "Ge10": 2.485, "Ge3": 2.532}, "iao_charge": 0.12, "Ge 2p shift, eV": {"HSE06": -0.01, "r²SCAN": -0.03, "PBEsol": -0.08}, "parts_of_PBEsol's_shift_eV": {"initial_state": -0.14, "final_state": 0.06}}, {"atom": "O179", "place": "0.1 Å into the amorphous GeO₂ from interface 2", "bonds_angstrom": {"Ge120": 1.744, "Ge1": 1.755}, "bond_angles_degrees": [128], "iao_charge": -0.83, "O 1s shift, eV": {"HSE06": -0.73, "r²SCAN": -0.72, "PBEsol": -0.7}, "parts_of_PBEsol's_shift_eV": {"initial_state": -0.11, "final_state": -0.59}}], "with_the_defect": [{"charge": "0", "net_spin_moment_mu_B": 1, "hirshfeld_spins_in_dft's_HSE06": {"Ge4": 0.46}, "Fermi levels at which our DFT code's HSE06 has it lowest of the charges that stayed at the defect, in eV over the valence edge of Ge where that layer comes nearest, in a gap of 0.67 eV": [0.0, 0.12], "place": "1.4 Å into the Ge from interface 2", "atoms_with_a_hole": [{"atom": "Ge4", "which": "0.0 Å from the defect's centre", "place": "1.4 Å into the Ge from interface 2", "bonds_angstrom": {"Ge15": 2.491, "Ge10": 2.497, "Ge3": 2.585}, "bond_angles_degrees": [102, 109, 110], "iao_charge": 0.12, "size_check_eV": -0.01}, {"atom": "O179", "which": "4.2 Å from the defect's centre", "place": "at interface 2", "bonds_angstrom": {"Ge120": 1.742, "Ge1": 1.759}, "bond_angles_degrees": [128], "iao_charge": -0.83, "O 1s shift, eV": {"HSE06": -0.73, "r²SCAN": -0.72}, "change_eV": {"HSE06": 0.0, "r²SCAN": 0.0}, "size_check_eV": 0.01}], "near_atoms_angstrom": {"Ge4": [0.0, 0.0, 0.0], "Ge15": [1.86, -0.86, 1.42], "Ge10": [-0.82, 1.92, 1.37], "Ge3": [-1.84, -1.81, -0.15], "O171": [-0.17, 1.75, -2.39], "O154": [1.93, 2.59, -0.8], "Ge123": [1.57, 1.96, -2.37], "O162": [2.5, 0.47, -2.41], "Ge19": [-2.36, 0.6, 2.76], "Ge20": [0.51, -2.32, 2.84], "Ge12": [-0.94, -3.61, 1.33], "Ge11": [-3.67, -0.87, 1.25], "O173": [2.04, -2.35, -2.71], "Ge120": [-1.69, 2.53, -2.83], "Ge7": [3.57, -2.16, 0.26], "Ge1": [-1.91, 3.72, 0.09], "O179": [-2.56, 3.06, -1.41]}, "PBEsol's initial-state changes of the near atoms' lines, with no hole, eV": {"Ge4 2p": 0.13, "Ge15 2p": 0.01, "Ge10 2p": -0.07, "Ge3 2p": -0.01, "O171 1s": 0.22, "O154 1s": 0.02, "Ge123 2p": 0.04, "O162 1s": 0.07, "Ge19 2p": 0.0, "Ge20 2p": 0.03, "Ge12 2p": 0.0, "Ge11 2p": -0.01, "O173 1s": 0.0, "Ge120 2p": 0.06, "Ge7 2p": 0.0, "Ge1 2p": -0.01, "O179 1s": 0.02}}, {"charge": "−1", "net_spin_moment_mu_B": 0, "Fermi levels at which our DFT code's HSE06 has it lowest of the charges that stayed at the defect, in eV over the valence edge of Ge where that layer comes nearest, in a gap of 0.67 eV": [0.12, 0.67], "place": "1.1 Å into the Ge from interface 2", "atoms_with_a_hole": [{"atom": "Ge4", "which": "0.0 Å from the defect's centre", "place": "1.1 Å into the Ge from interface 2", "bonds_angstrom": {"Ge15": 2.531, "Ge10": 2.557, "Ge3": 2.623}, "bond_angles_degrees": [93, 101, 101], "iao_charge": -0.02, "Ge 2p shift, eV": {"HSE06": -0.92, "r²SCAN": -0.91, "PBEsol": -0.77}, "parts_of_PBEsol's_shift_eV": {"initial_state": -0.76, "final_state": -0.01}, "change_eV": {"HSE06": -0.91, "r²SCAN": -0.88, "PBEsol": -0.69}, "parts_of_PBEsol's_change_eV": {"initial_state": -0.61, "final_state": -0.08}, "size_check_eV": -0.04}, {"atom": "O179", "which": "4.2 Å from the defect's centre", "place": "at interface 2", "bonds_angstrom": {"Ge120": 1.737, "Ge1": 1.766}, "bond_angles_degrees": [129], "iao_charge": -0.83, "O 1s shift, eV": {"HSE06": -1.01, "r²SCAN": -0.97, "PBEsol": -0.91}, "parts_of_PBEsol's_shift_eV": {"initial_state": -0.29, "final_state": -0.62}, "change_eV": {"HSE06": -0.28, "r²SCAN": -0.25, "PBEsol": -0.2}, "parts_of_PBEsol's_change_eV": {"initial_state": -0.18, "final_state": -0.02}, "size_check_eV": -0.05}], "near_atoms_angstrom": {"Ge4": [0.0, 0.0, 0.0], "Ge15": [1.66, -0.88, 1.7], "Ge10": [-0.88, 1.79, 1.6], "Ge3": [-1.9, -1.8, 0.16], "O171": [-0.32, 1.79, -2.3], "O154": [1.77, 2.6, -0.54], "Ge123": [1.42, 1.94, -2.11], "O162": [2.42, 0.49, -2.18], "O173": [1.91, -2.37, -2.37], "Ge20": [0.39, -2.38, 3.13], "Ge19": [-2.48, 0.56, 3.03], "Ge120": [-1.86, 2.58, -2.57], "Ge7": [3.42, -2.18, 0.61], "Ge12": [-1.1, -3.66, 1.63], "Ge1": [-2.01, 3.64, 0.41], "Ge113": [2.59, -0.97, -3.13], "O179": [-2.68, 3.03, -1.11]}, "PBEsol's initial-state changes of the near atoms' lines, with no hole, eV": {"Ge4 2p": -0.61, "Ge15 2p": -0.39, "Ge10 2p": -0.42, "Ge3 2p": -0.41, "O171 1s": -0.11, "O154 1s": -0.12, "Ge123 2p": -0.12, "O162 1s": -0.11, "O173 1s": -0.16, "Ge20 2p": -0.24, "Ge19 2p": -0.26, "Ge120 2p": -0.16, "Ge7 2p": -0.23, "Ge12 2p": -0.25, "Ge1 2p": -0.24, "Ge113 2p": -0.14, "O179 1s": -0.18}}], "agreement_of_the_functionals_on_the_changes": {"margin": 0.1, "all methods": {"on_each_atom's_sign": {"agree": 2, "disagree": 0, "too_close_to_tell": 1}, "on_each_pair's_order": {"agree": 3, "disagree": 0}}, "r²SCAN against HSE06": {"on_each_atom's_sign": {"agree": 2, "disagree": 0, "too_close_to_tell": 1}, "on_each_pair's_order": {"agree": 3, "disagree": 0}, "mean_difference": 0.02, "mean_absolute_difference_as_percent_of_the_mean_size": 5.0, "mean_absolute_difference_in_changes_between_atoms_as_percent_of_their_mean_size": 3.3}, "PBEsol against HSE06": {"on_each_atom's_sign": {"agree": 2, "disagree": 0}, "on_each_pair's_order": {"agree": 1, "disagree": 0}, "mean_difference": 0.15, "mean_absolute_difference_as_percent_of_the_mean_size": 25.2, "mean_absolute_difference_in_changes_between_atoms_as_percent_of_their_mean_size": 22.2}}, "median minutes for one hole on 32 CPUs, with each functional starting from the last one's orbitals": {"PBEsol": 7.4, "r²SCAN": 11.4, "HSE06": 68.0}, "run_times": ["single points of the ground state in VASP, in PBEsol, then r²SCAN, then HSE06, 3 runs (192 to 193 atoms): 4,164 to 7,801 s each on 32 vCPUs (AMD EPYC, Intel Xeon).", "single points with a core hole in VASP, in PBEsol, then r²SCAN, then HSE06, 12 runs (192 to 193 atoms): 3,099 to 19,117 s each on 32 vCPUs (AMD EPYC, Intel Xeon).", "single points in VASP, with no result as it passed its time limit: 43,204 s on 32 vCPUs (AMD EPYC).", "single points with a core hole and no empty bands in VASP, from PBEsol's ground state, in PBEsol, then r²SCAN, then HSE06, 2 runs (193 atoms): 17,667 to 20,409 s each on 32 vCPUs (AMD EPYC).", "single points with a core hole and no empty bands in VASP, from PBEsol's ground state, in PBEsol, 2 runs (193 atoms): 688 to 823 s each on 32 vCPUs (AMD EPYC).", "single points with a core hole in VASP, in PBEsol, then r²SCAN (192 atoms): 3,426 s on 32 vCPUs (AMD EPYC)."]}